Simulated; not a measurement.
{"formula": "TlInTe2", "space_group": "I4/mcm", "property": "refractive index and optical absorption", "method": {"name": "r²SCAN+rVV10 by independent particles, moved to HSE06's gap, without excitons, local fields, phonons or spin–orbit coupling", "program": "dft", "known_error": "In our tests on 54 crystals with direct gaps over 1.2 eV, it missed the refractive index measured below the gap by 3% on average, while Abbe numbers were about a quarter too high, and absorption near the edge was often only half the measured."}, "notes": ["If p, d or f levels of Tl and Te form a band edge, spin–orbit coupling mixes them, which can brighten a weak or forbidden transition, though not one that parity forbids, and can shrink the spread between polarisations.", "Coordinates of k are in the reciprocal axes of the conventional cell.", "The remaining notes are on the crystal's structure and ground state.", "Without spin–orbit coupling, a narrow gap in r²SCAN+rVV10 of a compound of Sb, Te, Hg or Tl can be too wide as well as too narrow."], "caution": "Some of these results are doubtful; see the notes after them.", "values": {"refractive_index_at_long_wavelengths": 3.36, "electronic_permittivity": 11.3, "refractive_index_at_589_nm": 4.17, "refractive_index_at_589_nm_by_polarisation": {"across c": 4.04, "along c": 4.43}, "birefringence_at_long_wavelengths": 0.147, "birefringence_at_589_nm": 0.393, "abbe_number": null, "onset_of_direct_absorption_at_1_per_μm_eV": 1.55, "onset_above_band_gap_eV": 0.62, "onset_of_direct_absorption_at_10_per_μm_eV": 2.08, "direct_absorption_at_589_nm_per_μm": 10, "efficiency_of_an_ideal_solar_cell_0.5_μm_thick_by_direct_absorption_percent": 15.9}, "structure": {"cell": {"a": 8.524, "c": 7.22}, "sites": [["Tl", "4a", 0, 0, 0.25], ["In", "4b", 0, 0.5, 0.25], ["Te", "8h", 0.1803, 0.6803, 0]], "relaxed_in": "r²SCAN+rVV10", "starting_structure": "a measured one from the Crystallography Open Database"}, "ground_state": {"method": "r²SCAN+rVV10", "program": "dft", "energy_above_hull_meV_per_atom": 0, "magnetic_order": "none"}, "notes_on_the_results": {"notes": ["Every transition is moved up by 0.15 eV, which makes the least direct gap 1.08 eV, as in HSE06. The band gap in HSE06 is 0.94 eV, and without phonons nothing is absorbed between the two.", "The transition across r²SCAN+rVV10's least direct gap, at a point near k = (1, 0, 0.11), is forbidden or nearly so: its Kane energy 2|p|²/m is under 0.01 eV. The first transition at that point whose mean Kane energy is 1 eV or more lies 1.24 eV higher.", "Direct absorption that is under 1 per μm, but can still matter in a thick piece, begins at the least direct gap of 1.08 eV.", "Some polarisation reaches 1 per μm at 1.53 eV, and at 1.89 eV all of them do, a spread of 0.36 eV. By axis, it is first reached at 1.53 eV across c and 1.89 eV along c.", "Up to 8 eV, the mean ε₂, smoothed, has peaks of 19 at 3.2 eV and 16 at 4.3 eV.", "Light of 589 nm lies above the direct gap, so the index there is the real part of a complex one, which we haven't tested and which can change fast with the wavelength. The mean index rises by 0.5420 from 656 to 486 nm, for an Abbe number of 5.8, which doesn't count, since the crystal absorbs at or near those wavelengths.", "Sunlight (AM1.5G) offers 51.6 mA/cm² above the band gap of 0.94 eV, of which a film 500 nm thick on a mirror, with no reflection at its front, absorbs 27.2 by direct transitions. With only the radiative loss of a perfect absorber with that gap, a film's efficiency would be 15.9%.", "Spin–orbit coupling, which is left out, narrows the least direct gap by 0.21 eV, and may move the onsets by as much.", "The onsets share the error of HSE06's gap. In our tests on 27 semiconductors to which it gave under 1 eV, HSE06 missed the measured gap by 0.2 eV on average."]}, "run_times": {"this_property": ["HSE06 single point with band energies (8 atoms, 4×4×4 k-mesh, bands at 4 k-points): 18 s on 16 vCPUs (AMD EPYC).", "r²SCAN+rVV10 single point with independent-particle optics, 2 runs (8 atoms, 5×5×5 k-mesh): 12 s (1 k-point for the optics, 14 empty bands) and 80 s (46 empty bands) on 4 vCPUs (AMD EPYC 9R45).", "Together these used 11 vCPU-minutes."]}}